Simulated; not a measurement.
{"formula": "Sr3Co4Si4", "space_group": "I-43m", "property": "orbital make-up of the electronic states", "method": {"name": "r²SCAN, with Löwdin's projections of the states", "program": "our DFT code", "known_error": "In our tests on 61 crystals, our DFT code and VASP agreed within 0.05 eV on a centre and 1 point on a share nine times in ten, but another choice of orbitals often changes a share by 10 to 60% of itself, and typically moves a centre by 0.1 eV, or by 0.3 for an early metal's d and 0.7 for a metal's p."}, "notes": ["Our DFT code projects the states on free atoms' orbitals, made orthogonal by Löwdin's method, and our own script averages over energy, so counts and shares are approximate.", "A shell's centre is the mean energy of the middle 80% of its filled states, over all its element's atoms, and its marks are the means around their 10% and 90% points. Its count includes its share of the bonds, so a formally empty shell has one too.", "Energies are from the Fermi level, and states are counted down to −12 eV, or −17 for Si 3p. A shell may have gaps between its marks, so its centre is a mean and needn't be a level. Weight in a distant band can pull a mark far out, and the centre too.", "Densities of states are of both spins, and are converged to about 5%, except beside narrow peaks and in dips. Those at the Fermi level are averaged over about 0.1 eV, so beside a steep edge they take in its tail.", "The rest of the states lies in shells that aren't named, such as most elements' outer s, or in no orbital, as between the atoms. Most metals' empty p shells aren't projected on, so their neighbours' counts and shares take in part of that weight.", "The empty d shell of Sr is projected on for the shares, and not for the counts.", "The d shell of Sr is wide enough to take in part of the neighbours' states, so its weight at the Fermi level can be too high.", "The remaining notes are on the crystal's structure and ground state.", "r²SCAN puts the magnetic metals Cr, Fe and Co too low in energy beside many of their compounds, so one that has been made can seem unstable, most of all where that element is among its competing phases."], "caution": "The crystal's structure or ground state is in some doubt; see the notes after the results.", "structure": {"cell": {"a": 7.331}, "sites": [["Sr", "6b", 0, 0.5, 0.5], ["Co", "8c", 0.1306, 0.1306, 0.1306], ["Si", "8c", 0.3156, 0.3156, 0.3156]], "relaxed_in": "r²SCAN", "starting_structure": "a calculated one from the Alexandria database"}, "values": {"filled_shells": {"Co 3d": {"electrons_per_atom": 8.0, "centre_eV": -1.76, "lower_mark_eV": -3.3, "upper_mark_eV": -0.6}, "Si 3p": {"electrons_per_atom": 3.4, "centre_eV": -2.63, "lower_mark_eV": -4.4, "upper_mark_eV": -0.8}}, "states_at_the_fermi_level_per_eV_per_atom": 0.55, "mean_states_per_eV_per_atom_in_ranges_from_the_fermi_level": {"−1.5 to 0 eV": 1.07, "−0.3 to 0 eV": 0.67, "0 to 0.3 eV": 0.43, "0 to 1.5 eV": 0.44}, "shares_at_the_fermi_level_percent": {"Co 3d": 49, "Si 3p": 23, "Sr 4d": 18, "the rest": 11}, "states_at_the_fermi_level_per_eV_per_atom_of_its_element": {"Sr 4d": 0.36, "Co 3d": 0.73, "Si 3p": 0.34}}, "ground_state": {"method": "r²SCAN", "program": "our DFT code", "energy_above_hull_meV_per_atom": 84, "magnetic_order": "antiferromagnetic"}, "notes_on_the_results": {"notes": ["Within 1.5 eV of the Fermi level the density of states, per eV and atom and averaged over about 0.1 eV, is highest (1.73) at −0.80 eV. It stays above half of that from −1.18 to −0.43 eV. Within 1.5 eV of the Fermi level it is lowest (0.26) at +0.30 eV.", "The remaining notes are on the crystal's structure and ground state.", "DFT often gives a metal weak moments that the real one lacks, so this one's may not be real."]}, "run_times": {"this_property": ["Our DFT code, r²SCAN single point with density of states, 2 runs (22 atoms, 5×5×5 k-mesh, 9×9×9 k-mesh for the density of states, spin-polarised): 48 to 53 s each on 16 vCPUs (AMD EPYC).", "Of these, the runs added for the analysis of the shells (methods run: r²SCAN) used 14 vCPU-minutes.", "Of these, the runs added for the analysis of the Fermi level (methods run: r²SCAN) used 13 vCPU-minutes.", "A calculation may also rest on runs that weren't added for it."]}}